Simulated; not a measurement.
{"formula": "BaTiO3", "space_group": "R3m", "property": "a dopant's or impurity's charge states, levels and formation energy", "of": {"defect": "Ru on Ti's site"}, "series": ["Guests on Ti's site in BaTiO3 (R3m)", "Ru on Ti's site in different crystals"], "results": {"r²SCAN": {"method": {"name": "r²SCAN supercell at one k-point, searched from several starting structures in PBEsol, corrected for its size, and set against HSE06's band edges, with the energies of the states that are stable or nearly so from a larger supercell of 130 atoms", "program": "VASP 6.6.1 for the supercells and the alignment of the band edges, and our DFT code for the host's permittivities, gap in HSE06 and competing phases, with our own scripts for the search, the relaxations and the size correction", "known_error": "As it's run here, against 33 measured levels of 4d and 5d metals on a site (21 in Si or Ge), this method was 0.18 eV off on average, or 14% of the gap (35% at worst), and mostly too high, where guessing mid-gap is 26% off. Any that it didn't find in the gap (5) count as at its edge. That passed our mark. The tests of the method as it's run here weren't blind: the calculation, and our rules for which values count, were refined after results on those cases had been seen, though nothing was fitted to them. Formation energies were checked only for 8 interstitial 3d metals in Si, and were 0.43 eV (16%) from measured ones on average, and mostly too low.", "formation_energies": "They are VASP's, all lowered by 0.04 eV, which is our DFT code's difference from it on single points at a charge of +1, each with its own elements. That is because VASP's PAW files here are lighter. At a charge of −2 the shifted energy still lies about 0.23 eV below our DFT code's."}, "values": {"host_band_gap_in_HSE06_eV": 3.96, "stable_charges": [4, 3, 2, 1, 0, -1, -2], "transition_levels": [{"charges": "+4/+3", "above_valence_band_eV": 0.47, "below_conduction_band_eV": 3.49}, {"charges": "+3/+2", "above_valence_band_eV": 0.7, "below_conduction_band_eV": 3.26}, {"charges": "+2/+1", "above_valence_band_eV": 0.91, "below_conduction_band_eV": 3.05}, {"charges": "+1/0", "above_valence_band_eV": 2.2, "below_conduction_band_eV": 1.76}, {"charges": "0/-1", "above_valence_band_eV": 2.5, "below_conduction_band_eV": 1.46}, {"charges": "-1/-2", "above_valence_band_eV": 2.67, "below_conduction_band_eV": 1.29}], "formation_energy_with_fermi_level_at_valence_band_top_eV": {"+4": -4.18, "+3": -3.71, "+2": -3.01, "+1": -2.1, "0": 0.1, "-1": 2.59, "-2": 5.26}, "formation_energy_with_fermi_level_in_mid_gap_eV": -0.12, "growth_for_these_energies": {"favours_the_defect": "most", "chemical_potentials_from_elements_at_0_K_eV": {"Ru": -1.97, "Ti": -8.74}, "in_equilibrium_with": ["solid Ba₄TiRu₃O₁₂ (structure by analogy)"]}, "unpaired_electrons": {"+4": 0, "+3": 1, "+2": 2, "+1": 3, "0": 2, "-1": 1, "-2": 0}}, "bader_charges": {"method": "Bader's partition of r²SCAN's density in our DFT code, on VASP's structures and spins, in units of e. They are usually much smaller than formal charges.", "by_the_cell's_charge": {"+4": {"guest": 2.43, "atom_that_it_replaces": 2.3, "nearest_neighbours": [{"element": "O", "count": 6, "mean_charge": -1.0, "in_the_perfect_crystal": -1.29}]}, "+3": {"guest": 2.33, "atom_that_it_replaces": 2.3, "nearest_neighbours": [{"element": "O", "count": 6, "mean_charge": -1.06, "in_the_perfect_crystal": -1.29}]}, "+2": {"guest": 2.21, "atom_that_it_replaces": 2.3, "nearest_neighbours": [{"element": "O", "count": 6, "mean_charge": -1.13, "in_the_perfect_crystal": -1.29}]}, "+1": {"guest": 2.08, "atom_that_it_replaces": 2.3, "nearest_neighbours": [{"element": "O", "count": 6, "mean_charge": -1.19, "in_the_perfect_crystal": -1.29}]}, "0": {"guest": 1.84, "atom_that_it_replaces": 2.3, "nearest_neighbours": [{"element": "O", "count": 6, "mean_charge": -1.22, "in_the_perfect_crystal": -1.29}]}, "−1": {"guest": 1.59, "atom_that_it_replaces": 2.3, "nearest_neighbours": [{"element": "O", "count": 6, "mean_charge": -1.24, "in_the_perfect_crystal": -1.29}]}, "−2": {"guest": 1.36, "atom_that_it_replaces": 2.3, "nearest_neighbours": [{"element": "O", "count": 6, "mean_charge": -1.24, "in_the_perfect_crystal": -1.29}]}}}, "second_code": {"method": "Our DFT code repeated the stable states in r²SCAN as single points on VASP's structures and spins, with its own PAW files and its own energies of the elements. It then searched each for a lower electronic state, with the spin free and the atoms held. The structures, the band edges, any change in a larger supercell and any hydrogen-like estimate are taken from the first calculation, so those aren't checked.", "levels_above_valence_band": {"(+4/+3)": {"VASP_eV": 0.47, "dft_eV": 0.54, "difference_as_percent_of_the_gap": 1.7}, "(+3/+2)": {"VASP_eV": 0.7, "dft_eV": 0.78, "difference_as_percent_of_the_gap": 2.1}, "(+2/+1)": {"VASP_eV": 0.91, "dft_eV": 0.99, "difference_as_percent_of_the_gap": 2.0}, "(+1/0)": {"VASP_eV": 2.2, "dft_eV": 2.26, "difference_as_percent_of_the_gap": 1.5}, "(0/−1)": {"VASP_eV": 2.5, "dft_eV": 2.58, "difference_as_percent_of_the_gap": 2.3}, "(−1/−2)": {"VASP_eV": 2.67, "dft_eV": 2.75, "difference_as_percent_of_the_gap": 2.1}}, "formation_energy_from_the_elements_in_mid_gap": {"VASP_eV": 6.68, "dft_eV": 6.64, "difference_as_percent": -0.6}, "search_by_charge": {"+4": "It found no state more than 0.05 eV lower.", "+3": "It found no state more than 0.05 eV lower.", "+2": "It found no state more than 0.05 eV lower.", "+1": "It found no state more than 0.05 eV lower.", "0": "It found no state more than 0.05 eV lower.", "−1": "It found no state more than 0.05 eV lower.", "−2": "It found no state more than 0.05 eV lower."}}, "g0w0": {"method": "Our DFT code ran G₀W₀ from r²SCAN, without spin–orbit coupling, on the host's own cell, with a k-mesh of 4×4×4, and on the defect's closed shells, with the supercell's 60 sites and one k-point. A closed shell's quasiparticle gives the level with the atoms held, and our own code corrects that for the cell's size, taking its charge as a point. VASP's energy of the relaxation that follows is added where an electron leaves, and subtracted where one arrives. A level that takes several electrons at once is the mean of its steps. These levels weren't converged in the cell's size or checked against measurements, and a d or f level can depend strongly on the functional from which G₀W₀ starts.", "host's_gap_eV": 4.08, "levels": {"(+4/+3)": {"r²SCAN's_level_as_percent_of_HSE06's_gap": 12, "doubt": "Our DFT code warned of this quasiparticle, or it mixes several of r²SCAN's orbitals.", "G₀W₀'s_level_above_its_valence_band_eV": 0.24, "as_percent_of_its_gap": 6, "steps": [{"from_charge": 4, "to_charge": 3, "G₀W₀'s_level_with_the_atoms_held_eV": 0.87, "r²SCAN's_relaxation_energy_eV": 0.42, "change_in_a_larger_supercell_eV": -0.21}]}, "(−1/−2)": {"r²SCAN's_level_as_percent_of_HSE06's_gap": 67, "G₀W₀'s_level_above_its_valence_band_eV": 2.77, "as_percent_of_its_gap": 68, "steps": [{"from_charge": -2, "to_charge": -1, "G₀W₀'s_level_with_the_atoms_held_eV": 2.25, "r²SCAN's_relaxation_energy_eV": 0.47, "change_in_a_larger_supercell_eV": 0.05}]}}}}, "HSE06": {"method": {"name": "HSE06 supercell at one k-point, with the atoms relaxed from where r²SCAN left them after a search in PBEsol, and also from where the other hybrid did, and corrected for its size, with r²SCAN's changes of energy in a larger supercell of 130 atoms", "program": "Our DFT code, after the semilocal runs in VASP 6.6.1, with our own scripts for the search, the relaxations and the size correction", "known_error": "As it's run here, against 33 measured levels of 4d and 5d metals on a site (21 in Si or Ge), this method was 0.12 eV off on average, or 10% of the gap (32% at worst), and mostly too high, where guessing mid-gap is 26% off. Any that it didn't find in the gap (6) count as at its edge. That passed our mark. The tests of the method as it's run here weren't blind: the calculation, and our rules for which values count, were refined after results on those cases had been seen, though nothing was fitted to them."}, "values": {"host_band_gap_eV": 4.16, "stable_charges": [4, 3, 2, 1, 0, -1, -2], "transition_levels": [{"charges": "+4/+3", "above_valence_band_eV": 0.05, "below_conduction_band_eV": 4.11}, {"charges": "+3/+2", "above_valence_band_eV": 0.35, "below_conduction_band_eV": 3.81}, {"charges": "+2/+1", "above_valence_band_eV": 0.63, "below_conduction_band_eV": 3.53}, {"charges": "+1/0", "above_valence_band_eV": 2.04, "below_conduction_band_eV": 2.12}, {"charges": "0/-1", "above_valence_band_eV": 2.45, "below_conduction_band_eV": 1.71}, {"charges": "-1/-2", "above_valence_band_eV": 2.84, "below_conduction_band_eV": 1.32}], "capture_of_a_carrier": {"charge_before": 1, "captures": "electron", "zero_phonon_line_eV": 2.12, "relaxation_energy_eV": 0.9, "mean_phonon_energy_meV": 72, "huang_rhys_factor": 12.4, "classical_barrier_to_nonradiative_capture_eV": 0.41, "emission_peak_if_radiative_eV": 1.22, "emission_width_at_300_K_eV": 0.64}}}, "DD-RSH-CAM": {"method": {"name": "DD-RSH-CAM supercell at one k-point, with the atoms relaxed from where r²SCAN left them after a search in PBEsol, and also from where the other hybrid did, and corrected for its size, with r²SCAN's changes of energy in a larger supercell of 130 atoms", "program": "Our DFT code, after the semilocal runs in VASP 6.6.1, with our own scripts for the search, the relaxations and the size correction", "known_error": "As it's run here, against 31 measured levels of 4d and 5d metals on a site (21 in Si or Ge), this method was 0.17 eV off on average, or 13% of the gap (32% at worst), and mostly too high, where guessing mid-gap is 25% off. Any that it didn't find in the gap (6) count as at its edge. That passed our mark. It gave no value for 2 more. The tests of the method as it's run here weren't blind: the calculation, and our rules for which values count, were refined after results on those cases had been seen, though nothing was fitted to them."}, "values": {"host_band_gap_eV": 5.19, "stable_charges": [3, 2, 1, 0, -1, -2], "transition_levels": [{"charges": "+3/+2", "above_valence_band_eV": 0.7, "below_conduction_band_eV": 4.49}, {"charges": "+2/+1", "above_valence_band_eV": 0.87, "below_conduction_band_eV": 4.32}, {"charges": "+1/0", "above_valence_band_eV": 2.48, "below_conduction_band_eV": 2.71}, {"charges": "0/-1", "above_valence_band_eV": 2.92, "below_conduction_band_eV": 2.27}, {"charges": "-1/-2", "above_valence_band_eV": 3.36, "below_conduction_band_eV": 1.83}], "capture_of_a_carrier": {"charge_before": 1, "captures": "electron", "zero_phonon_line_eV": 2.71, "relaxation_energy_eV": 1.04, "mean_phonon_energy_meV": 77, "huang_rhys_factor": 13.5, "classical_barrier_to_nonradiative_capture_eV": 0.67, "emission_peak_if_radiative_eV": 1.67, "emission_width_at_300_K_eV": 0.7}}}}, "formation_energy_from_the_elements_in_mid_gap": {"about": "The guest comes from its element at 0 K, and any atom that it replaces returns to its own, so no compound limits their chemical potentials. The Fermi level is in the middle of HSE06's gap, and each method has its own lowest charge there. The elements have r²SCAN's structures and magnetic orders in each method, but for weak moments and moves worth under 0.05 eV, and any change that r²SCAN found in a larger supercell is added in each. Unless it's noted otherwise, the r²SCAN and rev-vdW-DF2 values are VASP's, shifted by our DFT code's difference from it on single points in r²SCAN. The HSE06 value comes from the same code and supercells as its levels, with no dispersion forces. The rev-vdW-DF2 value comes from single points in VASP on r²SCAN's structures and spins, at each charge within 0.5 eV of the lowest in r²SCAN. HSE06's and rev-vdW-DF2's formation energies haven't been checked against measurements. The charge in mid-gap is +1 in r²SCAN, 0 in HSE06, +1 in rev-vdW-DF2. HSE06's value rests on elemental Ru and Ti, and a hybrid is poorly suited to a metal with partly filled d bands.", "r²SCAN": {"program": "VASP, shifted towards our DFT code", "charge": 1, "energy_eV": 6.64}, "HSE06": {"program": "our DFT code", "charge": 0, "energy_eV": 6.83, "by_charge_with_fermi_level_at_valence_band_top_eV": {"+4": 3.77, "+3": 3.82, "+2": 4.17, "+1": 4.8, "0": 6.83, "−1": 9.29, "−2": 12.13}}, "rev-vdW-DF2": {"program": "VASP, shifted towards our DFT code", "charge": 1, "energy_eV": 6.73}, "agreement": {"on_the_sign": "they agree", "spread_eV": 0.19, "spread_as_percent_of_the_mean_size": 3}}, "explaining_quantities": {"about": "These are for the first supercell, and the charges that came out stable, except those whose energy is only an estimate. Each functional relaxes from the last one's structure, and stops once it's predicted to gain under 8 meV more (16 in r²SCAN, after its first step), so distances may be a few hundredths of an Å off its own minimum, or still the last one's. One k-point can split bonds that should be equal, by as much as 6% for a soft centre in a narrow gap, and so a splitting of that size doesn't show a real distortion. A guest's move off its site may be false too. Orbitals are Kohn–Sham ones at the supercell's one k-point, which misses the band edges, and count from that functional's own valence-band top with no correction for the cell's charge, so they aren't transition levels. The nearest atoms needn't all be bonded.", "host_band_edges_on_r²SCAN's_structure_with_the_mean_potentials_aligned": {"r²SCAN": {"valence_band_top_eV": 0.0, "conduction_band_bottom_eV": 2.83}, "HSE06": {"valence_band_top_eV": -0.73, "conduction_band_bottom_eV": 3.23}}, "host_static_permittivity_in_r²SCAN_principal_values": [23.8, 46.5, 46.5], "r²SCAN": {"moments_and_shares": "within VASP's atomic spheres", "nearest_atoms_of_the_replaced_atom_Å": {"O": [1.89, 1.89, 1.9, 2.13, 2.14, 2.14]}, "by_charge": {"+4": {"nearest_atoms_Å": {"O": [1.87, 1.87, 1.88, 1.88, 1.88, 1.88]}, "guest_off_its_site_Å": 0.12, "largest_move_of_a_host_atom_Å": 0.22, "the_cell's_moment_μB": 0, "highest_filled_orbital": {"eV": -0.07, "percent_on_the_guest": 0}, "lowest_empty_orbital": {"eV": 0.31, "percent_on_the_guest": 48}}, "+3": {"nearest_atoms_Å": {"O": [1.88, 1.89, 1.9, 1.91, 1.92, 1.94]}, "guest_off_its_site_Å": 0.12, "largest_move_of_a_host_atom_Å": 0.21, "the_cell's_moment_μB": 1, "moment_on_the_guest_μB": 0.66, "highest_filled_orbital": {"eV": 0.19, "percent_on_the_guest": 43}, "lowest_empty_orbital": {"eV": 0.44, "percent_on_the_guest": 48}}, "+2": {"nearest_atoms_Å": {"O": [1.88, 1.89, 1.93, 1.94, 2.0, 2.01]}, "guest_off_its_site_Å": 0.14, "largest_move_of_a_host_atom_Å": 0.17, "the_cell's_moment_μB": 2, "moment_on_the_guest_μB": 1.29, "highest_filled_orbital": {"eV": 0.2, "percent_on_the_guest": 41}, "lowest_empty_orbital": {"eV": 0.55, "percent_on_the_guest": 49}}, "+1": {"nearest_atoms_Å": {"O": [1.94, 1.94, 1.96, 2.02, 2.02, 2.03]}, "guest_off_its_site_Å": 0.11, "largest_move_of_a_host_atom_Å": 0.09, "the_cell's_moment_μB": 3, "moment_on_the_guest_μB": 1.95, "highest_filled_orbital": {"eV": 0.24, "percent_on_the_guest": 42}, "lowest_empty_orbital": {"eV": 1.81, "percent_on_the_guest": 62}}, "0": {"nearest_atoms_Å": {"O": [1.92, 2.0, 2.05, 2.06, 2.08, 2.08]}, "guest_off_its_site_Å": 0.12, "largest_move_of_a_host_atom_Å": 0.1, "the_cell's_moment_μB": 2, "moment_on_the_guest_μB": 1.42, "highest_filled_orbital": {"eV": 1.24, "percent_on_the_guest": 64}, "lowest_empty_orbital": {"eV": 1.97, "percent_on_the_guest": 63}}, "-1": {"nearest_atoms_Å": {"O": [2.05, 2.06, 2.06, 2.07, 2.11, 2.12]}, "guest_off_its_site_Å": 0.18, "largest_move_of_a_host_atom_Å": 0.28, "the_cell's_moment_μB": 1, "moment_on_the_guest_μB": 0.8, "highest_filled_orbital": {"eV": 1.45, "percent_on_the_guest": 68}, "lowest_empty_orbital": {"eV": 2.08, "percent_on_the_guest": 64}}, "-2": {"nearest_atoms_Å": {"O": [2.09, 2.09, 2.1, 2.1, 2.1, 2.1]}, "guest_off_its_site_Å": 0.13, "largest_move_of_a_host_atom_Å": 0.14, "the_cell's_moment_μB": 0, "highest_filled_orbital": {"eV": 1.6, "percent_on_the_guest": 70}, "lowest_empty_orbital": {"eV": 2.85, "percent_on_the_guest": 2}}}}, "HSE06": {"moments_and_shares": "Hirshfeld's and Voronoi's, in our DFT code", "nearest_atoms_of_the_replaced_atom_Å": {"O": [1.85, 1.85, 1.86, 2.18, 2.19, 2.19]}, "by_charge": {"+4": {"nearest_atoms_Å": {"O": [1.83, 1.83, 1.83, 1.84, 1.85, 1.85]}, "guest_off_its_site_Å": 0.18, "largest_move_of_a_host_atom_Å": 0.28, "the_cell's_moment_μB": 0, "highest_filled_orbital": {"eV": -0.07, "percent_on_the_guest": 0}, "lowest_empty_orbital": {"eV": 1.2, "percent_on_the_guest": 41}}, "+3": {"nearest_atoms_Å": {"O": [1.82, 1.84, 1.87, 1.88, 1.91, 1.93]}, "guest_off_its_site_Å": 0.18, "largest_move_of_a_host_atom_Å": 0.26, "the_cell's_moment_μB": 1, "moment_on_the_guest_μB": 0.58, "highest_filled_orbital": {"eV": -0.01, "percent_on_the_guest": 26}, "lowest_empty_orbital": {"eV": 1.52, "percent_on_the_guest": 43}}, "+2": {"nearest_atoms_Å": {"O": [1.86, 1.86, 1.89, 1.91, 1.91, 2.1]}, "guest_off_its_site_Å": 0.17, "largest_move_of_a_host_atom_Å": 0.21, "the_cell's_moment_μB": 2, "moment_on_the_guest_μB": 1.24, "highest_filled_orbital": {"eV": 0.06, "percent_on_the_guest": 29}, "lowest_empty_orbital": {"eV": 1.7, "percent_on_the_guest": 44}}, "+1": {"nearest_atoms_Å": {"O": [1.89, 1.89, 1.9, 2.04, 2.04, 2.05]}, "guest_off_its_site_Å": 0.16, "largest_move_of_a_host_atom_Å": 0.07, "the_cell's_moment_μB": 3, "moment_on_the_guest_μB": 1.94, "highest_filled_orbital": {"eV": 0.11, "percent_on_the_guest": 30}, "lowest_empty_orbital": {"eV": 3.05, "percent_on_the_guest": 53}}, "0": {"nearest_atoms_Å": {"O": [1.88, 2.02, 2.02, 2.03, 2.09, 2.09]}, "guest_off_its_site_Å": 0.16, "largest_move_of_a_host_atom_Å": 0.1, "the_cell's_moment_μB": 2, "moment_on_the_guest_μB": 1.41, "highest_filled_orbital": {"eV": 1.14, "percent_on_the_guest": 53}, "lowest_empty_orbital": {"eV": 3.38, "percent_on_the_guest": 53}}, "-1": {"nearest_atoms_Å": {"O": [2.03, 2.04, 2.08, 2.08, 2.13, 2.13]}, "guest_off_its_site_Å": 0.27, "largest_move_of_a_host_atom_Å": 0.43, "the_cell's_moment_μB": 1, "moment_on_the_guest_μB": 0.78, "highest_filled_orbital": {"eV": 1.43, "percent_on_the_guest": 59}, "lowest_empty_orbital": {"eV": 3.56, "percent_on_the_guest": 52}}, "-2": {"nearest_atoms_Å": {"O": [2.11, 2.12, 2.13, 2.13, 2.14, 2.14]}, "guest_off_its_site_Å": 0.17, "largest_move_of_a_host_atom_Å": 0.2, "the_cell's_moment_μB": 0, "highest_filled_orbital": {"eV": 1.75, "percent_on_the_guest": 64}, "lowest_empty_orbital": {"eV": 4.26, "percent_on_the_guest": 2}}}}, "DD-RSH-CAM": {"moments_and_shares": "Hirshfeld's and Voronoi's, in our DFT code", "nearest_atoms_of_the_replaced_atom_Å": {"O": [1.84, 1.84, 1.85, 2.19, 2.2, 2.2]}, "by_charge": {"+3": {"nearest_atoms_Å": {"O": [1.84, 1.85, 1.89, 1.96, 2.04, 2.05]}, "guest_off_its_site_Å": 0.12, "largest_move_of_a_host_atom_Å": 0.3, "the_cell's_moment_μB": 1, "moment_on_the_guest_μB": 1.84, "highest_filled_orbital": {"eV": -0.09, "percent_on_the_guest": 17}, "lowest_empty_orbital": {"eV": 2.85, "percent_on_the_guest": 5}}, "+2": {"nearest_atoms_Å": {"O": [1.86, 1.86, 1.86, 2.02, 2.05, 2.06]}, "guest_off_its_site_Å": 0.23, "largest_move_of_a_host_atom_Å": 0.22, "the_cell's_moment_μB": 2, "moment_on_the_guest_μB": 1.92, "highest_filled_orbital": {"eV": -0.09, "percent_on_the_guest": 0}, "lowest_empty_orbital": {"eV": 2.79, "percent_on_the_guest": 6}}, "+1": {"nearest_atoms_Å": {"O": [1.87, 1.87, 1.88, 2.05, 2.05, 2.06]}, "guest_off_its_site_Å": 0.16, "largest_move_of_a_host_atom_Å": 0.07, "the_cell's_moment_μB": 3, "moment_on_the_guest_μB": 2.05, "highest_filled_orbital": {"eV": -0.08, "percent_on_the_guest": 0}, "lowest_empty_orbital": {"eV": 4.11, "percent_on_the_guest": 54}}, "0": {"nearest_atoms_Å": {"O": [1.86, 2.02, 2.03, 2.03, 2.1, 2.1]}, "guest_off_its_site_Å": 0.16, "largest_move_of_a_host_atom_Å": 0.11, "the_cell's_moment_μB": 2, "moment_on_the_guest_μB": 1.48, "highest_filled_orbital": {"eV": 0.98, "percent_on_the_guest": 50}, "lowest_empty_orbital": {"eV": 4.44, "percent_on_the_guest": 53}}, "-1": {"nearest_atoms_Å": {"O": [2.03, 2.03, 2.1, 2.1, 2.14, 2.14]}, "guest_off_its_site_Å": 0.29, "largest_move_of_a_host_atom_Å": 0.44, "the_cell's_moment_μB": 1, "moment_on_the_guest_μB": 0.81, "highest_filled_orbital": {"eV": 1.25, "percent_on_the_guest": 57}, "lowest_empty_orbital": {"eV": 4.62, "percent_on_the_guest": 52}}, "-2": {"nearest_atoms_Å": {"O": [2.14, 2.14, 2.15, 2.16, 2.16, 2.16]}, "guest_off_its_site_Å": 0.16, "largest_move_of_a_host_atom_Å": 0.23, "the_cell's_moment_μB": 0, "highest_filled_orbital": {"eV": 1.6, "percent_on_the_guest": 66}, "lowest_empty_orbital": {"eV": 5.3, "percent_on_the_guest": 1}}}}}, "structure": {"host": {"relaxed_in": "r²SCAN", "relaxed_by": "our DFT code", "cell": {"a": 5.68, "c": 6.994}, "sites": [["Ba", "3a", 0, 0, 0], ["Ti", "3a", 0, 0, 0.4865], ["O", "9b", 0.1634, 0.8366, 0.3496]], "starting_structure": "a measured one from the Crystallography Open Database"}, "defect_in_r²SCAN": {"supercell_vectors_Å": [[-5.68, 6.558, -4.663], [2.84, 8.198, 4.663], [5.68, 6.558, -4.663]], "the_16_nearest_atoms_from_the_guest_by_charge_Å": {"+4": [["O", -1.33, -0.76, -1.07], ["O", 1.33, -0.75, -1.07], ["O", 1.32, 0.78, 1.08], ["O", -1.32, 0.76, 1.1], ["O", 0.0, 1.54, -1.07], ["O", 0.01, -1.53, 1.1], ["Ba", -2.83, -1.65, 1.15], ["Ba", 2.86, -1.61, 1.16], ["Ba", 0.0, -3.28, -1.19], ["Ba", -2.85, 1.65, -1.16], ["Ba", 0.01, 0.02, 3.49], ["Ba", 2.86, 1.65, -1.18], ["Ba", 0.0, 3.31, 1.16], ["Ba", 0.01, 0.0, -3.53], ["Ti", 0.05, 3.37, -2.44], ["Ti", -0.04, -3.41, 2.39]], "+3": [["O", -1.32, -0.77, -1.09], ["O", 1.33, -0.78, -1.09], ["O", 1.32, 0.79, 1.11], ["O", -1.33, 0.78, 1.13], ["O", 0.0, 1.58, -1.1], ["O", 0.0, -1.57, 1.14], ["Ba", 2.85, -1.61, 1.14], ["Ba", -2.84, -1.64, 1.14], ["Ba", 0.0, -3.27, -1.19], ["Ba", 0.0, 0.01, 3.48], ["Ba", -2.84, 1.64, -1.17], ["Ba", 2.84, 1.63, -1.19], ["Ba", 0.0, 3.3, 1.15], ["Ba", 0.01, 0.0, -3.52], ["Ti", -0.05, -3.4, 2.35], ["Ti", 0.04, 3.33, -2.45]], "+2": [["O", -1.35, -0.76, -1.07], ["O", 1.35, -0.77, -1.08], ["O", 1.36, 0.79, 1.12], ["O", -1.37, 0.79, 1.13], ["O", 0.0, 1.63, -1.16], ["O", 0.0, -1.64, 1.16], ["Ba", 0.0, -0.01, 3.43], ["Ba", 2.82, -1.64, 1.14], ["Ba", 0.01, 3.28, 1.11], ["Ba", -2.83, -1.66, 1.13], ["Ba", 2.81, 1.65, -1.2], ["Ba", -2.83, 1.63, -1.2], ["Ba", -0.01, -3.28, -1.2], ["Ba", 0.0, -0.01, -3.52], ["Ti", -0.02, -3.39, 2.28], ["Ti", 0.02, 3.28, -2.46]], "+1": [["O", -1.39, -0.79, -1.1], ["O", 1.39, -0.79, -1.1], ["O", 0.0, 1.62, -1.1], ["O", 0.0, -1.62, 1.21], ["O", 1.4, 0.82, 1.2], ["O", -1.41, 0.83, 1.2], ["Ba", -0.01, -3.26, -1.18], ["Ba", 2.84, -1.63, 1.14], ["Ba", -2.84, -1.64, 1.14], ["Ba", -2.83, 1.63, -1.18], ["Ba", 2.83, 1.64, -1.17], ["Ba", 0.0, 3.29, 1.15], ["Ba", -0.01, 0.0, -3.49], ["Ba", 0.0, 0.01, 3.49], ["Ti", -2.89, 1.66, 2.26], ["Ti", -0.02, -3.35, 2.27]], "0": [["O", -1.37, -0.79, -1.1], ["O", 1.4, 0.82, 1.18], ["O", 1.46, -0.84, -1.17], ["O", 0.01, 1.69, -1.17], ["O", 0.01, -1.68, 1.23], ["O", -1.45, 0.85, 1.22], ["Ba", -0.01, -3.25, -1.18], ["Ba", 2.84, -1.63, 1.13], ["Ba", -0.02, 3.28, 1.13], ["Ba", -2.84, -1.64, 1.13], ["Ba", 2.83, 1.63, -1.18], ["Ba", -2.83, 1.62, -1.18], ["Ba", -0.01, 0.01, 3.48], ["Ba", -0.01, -0.01, -3.49], ["Ti", -2.87, 1.65, 2.24], ["Ti", -0.01, -3.31, 2.24]], "-1": [["O", -1.45, 0.84, 1.19], ["O", 1.46, 0.83, 1.19], ["O", -1.44, -0.85, -1.2], ["O", 1.45, -0.84, -1.21], ["O", 0.0, 1.72, -1.23], ["O", 0.01, -1.72, 1.23], ["Ba", -2.84, 1.64, -1.14], ["Ba", 0.0, 3.26, 1.18], ["Ba", 2.83, 1.65, -1.13], ["Ba", -0.01, 0.0, -3.47], ["Ba", 0.0, -3.29, -1.13], ["Ba", -2.83, -1.63, 1.2], ["Ba", 2.83, -1.64, 1.19], ["Ba", 0.0, -0.01, 3.5], ["Ti", 2.85, -1.65, -2.24], ["Ti", -0.01, 3.3, -2.24]], "-2": [["O", -1.46, 0.86, 1.23], ["O", 1.47, 0.86, 1.22], ["O", 0.01, -1.7, 1.23], ["O", 1.48, -0.85, -1.21], ["O", -1.48, -0.86, -1.22], ["O", 0.0, 1.71, -1.21], ["Ba", 0.01, -3.26, -1.16], ["Ba", -2.83, -1.63, 1.15], ["Ba", 2.84, -1.63, 1.16], ["Ba", -2.83, 1.65, -1.17], ["Ba", -0.01, 3.29, 1.15], ["Ba", 2.84, 1.63, -1.17], ["Ba", 0.01, 0.01, 3.48], ["Ba", 0.0, 0.02, -3.5], ["Ti", -2.82, 1.63, 2.25], ["Ti", 2.82, 1.63, 2.25]]}}}, "notes": {"on all the methods": ["Charges from +4 to −4 were calculated, in a supercell of 60 atoms whose images lie 9.8 Å apart. There, at one mean-value k-point, away from Γ, VASP relaxed 77 defect structures with PBEsol, and then, with r²SCAN, the best at each charge that the defect held. A relaxation stops, often at its first step in the second functional, once it is predicted to gain under 4 meV more in the first or 8 meV in the second (16 after its first step), and that gain is counted. One that runs out of steps may have up to 50 meV left. The size correction (after Kumagai and Oba) uses a static permittivity of 24 to 47 by axis. Of the structures in PBEsol, 28 began from random distortions, at charges of +4, +3, +2, +1, 0, −1 and −2. Where PBEsol left other forms near the best there, the lowest few were relaxed in r²SCAN too. That stage found no clearly lower state that is counted. Since the first supercell's size can decide between close structures, one more of them, at a charge of −1, was relaxed in r²SCAN in a larger one too. No clearly lower state came of that.", "Only the nearest neighbours are listed, so longer bonds may be left out.", "Every value leaves out spin–orbit coupling, which in r²SCAN hardly changes the host's gap.", "The host was relaxed with its symmetry kept. On a coarser k-mesh that both codes took, VASP's gap with the supercell's PAW files differs from our DFT code's in HSE06 by −0.079 eV (−2.0%), and in DD-RSH-CAM by −0.089 eV (−1.8%). The conduction-band bottom is set by our DFT code's gap, so depths below it from VASP's cells would change by as much against VASP's own.", "DD-RSH-CAM's share of exact exchange comes from the electronic permittivity in r²SCAN, and wasn't made self-consistent. Fitted to the screening in the random-phase approximation on r²SCAN's bands, its inverse range is 1.46 Å⁻¹.", "The search can still miss a lower structure. In 91 settled defects of a random sample, twelve further random starting structures at each charge that they held lowered the least energy at some Fermi level by over 0.1 eV in 11, in r²SCAN's first supercell. The median of those falls was 0.4 eV (17% of the gap), and the largest 1.9 eV. Counting unstable charges too, 27 of 424 states fell by over 0.1 eV. This record's values include no such further random structures.", "To scale any error here, 0.1 eV is 2.5% of this crystal's gap in HSE06. The tests and other runs of ours that the methods' notes cite mostly used earlier builds of the programs."], "on r²SCAN": ["Aligned by the mean electrostatic potential, HSE06's valence-band top lies 0.73 eV below r²SCAN's, and its conduction-band bottom 0.41 eV above r²SCAN's, whose gap is 2.83 eV with the supercell's settings. Unless it is said below, a deep level stays put while those edges move, so its depth changes by that edge's shift.", "With r²SCAN, VASP also relaxed the states that are stable or nearly so in a larger supercell, of 130 atoms whose images lie 12.7 Å apart, and corrected them likewise. That changed their energies by +0.63 eV at +4, +0.42 eV at +3, +0.18 eV at +2, +0.06 eV at +1, +0.01 eV at 0, +0.03 eV at −1 and +0.09 eV at −2. The results include those changes, while the structures and the relaxation that follows a capture are the first cell's. Any other charge takes the change of the nearest one that was repeated. Counting from the valence-band top, the first cell alone gave (+4/+3) at 0.68 eV; (+3/+2) at 0.93 eV; (+2/+1) at 1.04 eV; (+1/0) at 2.25 eV; (0/−1) at 2.47 eV; (−1/−2) at 2.61 eV. A still larger cell might move (+4/+3), (+3/+2) and (+2/+1) by up to as much again, either way.", "At a charge of −2, it has 6 O at 2.10 Å, where Ti had 6 O at 1.87 to 2.16 Å. At a charge of −1, with one unpaired electron and 76% of the atoms' spin on one Ru, it has 6 O at 2.05 to 2.12 Å, where Ti had 6 O at 1.87 to 2.16 Å. At a charge of 0, with two unpaired electrons and 74% of the atoms' spin on one Ru, it has 6 O at 1.92 to 2.08 Å, where Ti had 6 O at 1.87 to 2.16 Å. At a charge of +1, with three unpaired electrons and 69% of the atoms' spin on one Ru, it has 6 O at 1.94 to 2.03 Å, where Ti had 6 O at 1.87 to 2.16 Å. At a charge of +2, with two unpaired electrons and 67% of the atoms' spin on one Ru, it has 6 O at 1.88 to 2.01 Å, where Ti had 6 O at 1.87 to 2.16 Å.", "At a charge of 0 the defect can capture a hole from the valence-band top, which frees 2.20 eV. Of that relaxation, 0.37 eV is the correction for the cell's size, mostly for the ions' polarisation beyond it. The motion and its forces are only those within the cell. By the forces that set off that motion, the phonons' mean energy is 70 meV, and so the Huang–Rhys factor is 12. That makes the band 0.57 eV wide at half its height in the cold, and 0.61 eV at 300 K. The two states' parabolas cross 0.56 eV up, which is the classical barrier to capture without light. Any error in HSE06's gap passes into these energies. Stiff modes rule the phonons' mean energy, so the Huang–Rhys factor is a lower bound. This isn't the light of a transition within Ru's own d or f shells, which wasn't calculated. The hole is taken from its band's edge, though by this method it first traps itself in this crystal, by 0.28 eV, which would lower the zero-phonon line by as much. In our tests of an earlier version of this method in GaN, emission peaks were 0.15 to 0.9 eV too low, or 4 to 26% of its gap.", "Where Ru has a partly filled d or f shell, its levels are less sure, since r²SCAN misplaces such a shell.", "O₂ is taken as no richer than at 1000 K and 1 bar, and all else is at 0 K. With the Fermi level less than 2.10 eV above the valence-band top, or less than 1.37 eV below the conduction-band bottom, its energy is below zero, so it would form until it had pushed the Fermi level back.", "The level (+4/+3) lies inside r²SCAN's own valence band, and would leave the gap if it moved with that edge to HSE06's. The level (+3/+2) lies inside r²SCAN's own valence band, and would leave the gap if it moved with that edge to HSE06's. The charges +3, +2 and −1 are stable by 0.11 eV at most, which is within this method's error, so they may not all be stable. Its structure at a charge of +4 and +3 isn't described here, and may differ by bonds that are broken or made. In such a compound of Ti, HSE06's gap may be too wide as well as too narrow, and the levels' depths err with it. The edges' error also passes into the formation energies of charged states, and of those with a shallow or localised carrier.", "The chemical potentials rest on energies at 0 K in r²SCAN, by our DFT code, of the elements, the host and any competing phases, each relaxed within its symmetry and searched for lower magnetic states in small cells. Those phases were picked from lists of known and predicted crystals by earlier calculations and learned potentials' estimates, so one may have been missed. Unmeasured cells that seem to be only the host with a little of the guest weren't counted.", "The formation energy depends only on the difference between the two chemical potentials, and other pairs may give the same.", "The potentials depend on a compound of which our lists have no measured structure. If it isn't really so stable, the defect would usually cost less."], "on HSE06": ["Our DFT code then relaxed the perfect cell and eight of the defect's structures in HSE06, on the same lattice. The perfect cell's atoms moved by up to 0.04 Å, which gained 0.23 eV, and the defect's structures were given the same moves beforehand. The valence-band top and the gap of 4.16 eV are HSE06's by our DFT code for the crystal's own cell, whose atoms were relaxed likewise, but on a k-mesh and with its symmetry kept. That widened the gap by 0.20 eV.", "At each structure's end our DFT code searched for a lower electronic state, with the net spin free. The atoms were held in that search, so it can miss a state that is lower only once they have moved. For the states that count it found none more than 0.03 eV lower.", "At a charge of +2 the defect was also relaxed from the structure and spin that it has in DD-RSH-CAM, which gave no clearly lower state that it holds tightly.", "With r²SCAN, VASP also relaxed the states that are stable or nearly so in a larger supercell, of 130 atoms whose images lie 12.7 Å apart, and corrected them likewise. That changed their energies by +0.63 eV at +4, +0.42 eV at +3, +0.18 eV at +2, +0.06 eV at +1, +0.01 eV at 0, +0.03 eV at −1 and +0.09 eV at −2. HSE06 wasn't run in that cell, and its energies at those charges are given the same changes. A still larger cell might move a level by up to as much again, either way. Any other charge takes the change of the nearest one that was repeated.", "As the Fermi level rises through the gap, the defect's charge goes from +4 to +3, then +2, then +1, then 0, then −1, then −2. (+4/+3) lies 0.05 eV above the valence-band top and 4.11 eV below the conduction-band bottom. (+3/+2) lies 0.35 eV above the valence-band top and 3.81 eV below the conduction-band bottom. (+2/+1) lies 0.63 eV above the valence-band top and 3.53 eV below the conduction-band bottom. (+1/0) lies 2.04 eV above the valence-band top and 2.12 eV below the conduction-band bottom. (0/−1) lies 2.45 eV above the valence-band top and 1.71 eV below the conduction-band bottom. (−1/−2) lies 2.84 eV above the valence-band top and 1.32 eV below the conduction-band bottom.", "Counting from the valence-band top, the study from r²SCAN's energies, in HSE06's gap of 3.96 eV on r²SCAN's structure, has (+4/+3) at 0.47 eV; (+3/+2) at 0.70 eV; (+2/+1) at 0.91 eV; (+1/0) at 2.20 eV; (0/−1) at 2.50 eV; (−1/−2) at 2.67 eV.", "At a charge of −2, it has 6 O at 2.13 Å, where Ti had 6 O at 1.83 to 2.22 Å. At a charge of −1, with one unpaired electron and 75% of the atoms' spin on one Ru, it has 6 O at 2.03 to 2.13 Å, where Ti had 6 O at 1.83 to 2.22 Å, and lies 0.3 Å off the site. At a charge of 0, with two unpaired electrons and 70% of the atoms' spin on one Ru, it has 6 O at 1.88 to 2.09 Å, where Ti had 6 O at 1.83 to 2.22 Å. At a charge of +1, with three unpaired electrons and 65% of the atoms' spin on one Ru, it has 6 O at 1.89 to 2.05 Å, where Ti had 6 O at 1.83 to 2.22 Å. At a charge of +2, with two unpaired electrons and 61% of the atoms' spin on one Ru, it has 6 O at 1.86 to 2.10 Å, where Ti had 6 O at 1.83 to 2.22 Å.", "The defect's own relaxation in HSE06 gained 0.29 eV at +4, 0.22 eV at +3, 0.15 eV at +2, 0.07 eV at +1, 0.04 eV at 0, 0.58 eV at −1 and 0.23 eV at −2.", "At a charge of +1 the defect can capture an electron from the conduction-band bottom, which frees 2.12 eV. The atoms then move, by 1.5 amu^½ Å in mass-weighted distance, and give 0.90 eV to phonons, so the emission peaks at 1.22 eV. Of that relaxation, 0.33 eV is the correction for the cell's size, mostly for the ions' polarisation beyond it. The motion and its forces are only those within the cell. By the forces that set off that motion, the phonons' mean energy is 72 meV, and so the Huang–Rhys factor is 12. That makes the band 0.60 eV wide at half its height in the cold, and 0.64 eV at 300 K. The two states' parabolas cross 0.41 eV up, which is the classical barrier to capture without light. Any error in HSE06's gap passes into these energies. Stiff modes rule the phonons' mean energy, so the Huang–Rhys factor is a lower bound. This isn't the light of a transition within Ru's own d or f shells, which wasn't calculated. This hybrid's light, as it's calculated here, wasn't checked against measurement.", "Where Ru has a partly filled d or f shell, its levels are less sure, since its starting structures and spins come from semilocal functionals, and a hybrid too can misplace such a shell. That near the valence-band top, and at so high a charge, (+4/+3) may not lie in the gap at all, given the error of the correction for the cell's size.", "In such a compound of Ti, HSE06's gap may be too wide as well as too narrow, and the levels' depths err with it."], "on DD-RSH-CAM": ["Our DFT code then relaxed the perfect cell and eight of the defect's structures in DD-RSH-CAM, on the same lattice. The perfect cell's atoms moved by up to 0.04 Å, which gained 0.33 eV, and the defect's structures were given the same moves beforehand. The valence-band top and the gap of 5.19 eV are DD-RSH-CAM's by our DFT code for the crystal's own cell, whose atoms were relaxed likewise, but on a k-mesh and with its symmetry kept. That widened the gap by 0.26 eV. DD-RSH-CAM's share of exact exchange falls from 100% at short range to 19% at long range, which is the inverse of the crystal's electronic permittivity, and is half way between at 0.3 Å. Where a band edge is made of d levels whose shell isn't full, DD-RSH-CAM's gap can be far too wide: by 1 to 3 eV in the monoxides from MnO to NiO (Liu et al., 2020, J. Phys.: Condens. Matter 32, 015502). In our tests it is 0.7 eV too wide in TiO₂, whose shell is empty, and in LiCoO₂, whose cobalt has no moment, it is 6.5 eV where HSE06 gives 4.2.", "At each structure's end our DFT code searched for a lower electronic state, with the net spin free. The atoms were held in that search, so it can miss a state that is lower only once they have moved. At a charge of +4 it found a state 0.23 eV lower, with a net moment of 0.0 μB, which isn't counted, since the host's atoms take moments in it.", "At a charge of +2 the defect was also relaxed from the structure and spin that it has in HSE06, which gave no clearly lower state that it holds tightly.", "With r²SCAN, VASP also relaxed the states that are stable or nearly so in a larger supercell, of 130 atoms whose images lie 12.7 Å apart, and corrected them likewise. That changed their energies by +0.63 eV at +4, +0.42 eV at +3, +0.18 eV at +2, +0.06 eV at +1, +0.01 eV at 0, +0.03 eV at −1 and +0.09 eV at −2. DD-RSH-CAM wasn't run in that cell, and its energies at those charges are given the same changes. A still larger cell might move a level by up to as much again, either way. Any other charge takes the change of the nearest one that was repeated.", "As the Fermi level rises through the gap, the defect's charge goes from +3 to +2, then +1, then 0, then −1, then −2. (+3/+2) lies 0.70 eV above the valence-band top and 4.49 eV below the conduction-band bottom. (+2/+1) lies 0.87 eV above the valence-band top and 4.32 eV below the conduction-band bottom. (+1/0) lies 2.48 eV above the valence-band top and 2.71 eV below the conduction-band bottom. (0/−1) lies 2.92 eV above the valence-band top and 2.27 eV below the conduction-band bottom. (−1/−2) lies 3.36 eV above the valence-band top and 1.83 eV below the conduction-band bottom.", "Counting from the valence-band top, the study from r²SCAN's energies, in HSE06's gap of 4.0 eV, has (+4/+3) at 0.47 eV; (+3/+2) at 0.70 eV; (+2/+1) at 0.91 eV; (+1/0) at 2.20 eV; (0/−1) at 2.50 eV; (−1/−2) at 2.67 eV. That puts (+4/+3) 3.49 eV, (+3/+2) 3.26 eV, (+2/+1) 3.05 eV, (+1/0) 1.76 eV, (0/−1) 1.46 eV and (−1/−2) 1.29 eV below HSE06's conduction-band bottom.", "At a charge of −2, it has 6 O at 2.15 Å, where Ti had 6 O at 1.82 to 2.22 Å. At a charge of −1, with one unpaired electron and 78% of the atoms' spin on one Ru, it has 6 O at 2.03 to 2.14 Å, where Ti had 6 O at 1.82 to 2.22 Å, and lies 0.3 Å off the site. At a charge of 0, with two unpaired electrons and 73% of the atoms' spin on one Ru, it has 6 O at 1.86 to 2.10 Å, where Ti had 6 O at 1.82 to 2.22 Å. At a charge of +1, with three unpaired electrons and 68% of the atoms' spin on one Ru, it has 6 O at 1.87 to 2.06 Å, where Ti had 6 O at 1.82 to 2.22 Å. At a charge of +2, with two unpaired electrons and 72% of the atoms' spin on one Ru and one O, it has 6 O at 1.86 to 2.06 Å, where Ti had 6 O at 1.82 to 2.22 Å.", "The defect's own relaxation in DD-RSH-CAM gained 0.49 eV at +4, 0.53 eV at +3, 0.40 eV at +2, 0.10 eV at +1, 0.05 eV at 0, 0.78 eV at −1 and 0.39 eV at −2.", "At a charge of +1 the defect can capture an electron from the conduction-band bottom, which frees 2.71 eV. The atoms then move, by 1.8 amu^½ Å in mass-weighted distance, and give 1.04 eV to phonons, so the emission peaks at 1.67 eV. Of that relaxation, 0.35 eV is the correction for the cell's size, mostly for the ions' polarisation beyond it. The motion and its forces are only those within the cell. By the forces that set off that motion, the phonons' mean energy is 77 meV, and so the Huang–Rhys factor is 14. That makes the band 0.67 eV wide at half its height in the cold, and 0.70 eV at 300 K. The two states' parabolas cross 0.67 eV up, which is the classical barrier to capture without light. Any error in DD-RSH-CAM's gap passes into these energies. Stiff modes rule the phonons' mean energy, so the Huang–Rhys factor is a lower bound. This isn't the light of a transition within Ru's own d or f shells, which wasn't calculated. This hybrid's light, as it's calculated here, wasn't checked against measurement.", "Where Ru has a partly filled d or f shell, its levels are less sure, since its starting structures and spins come from semilocal functionals, and a hybrid too can misplace such a shell.", "The charge +2 is stable by only 0.09 eV, which is within this method's error, so it may not be stable at all.", "The search can miss holes that are trapped on separate anions, and the hybrid was given a further start for them only where its notes say so, on one choice of atoms. So a state with several holes may lie lower than any here, by some tenths of an eV or more, which would move or add levels on the valence band's side."]}, "run_times": ["HSE06 single point, with a search for lower states, in our DFT code, 2 runs (60 atoms): 247 to 1,471 s each on 8 vCPUs (AMD EPYC).", "HSE06 relaxation, with a search for lower states, in our DFT code, 10 runs (60 atoms): 240 to 5,900 s each on 8 vCPUs (AMD EPYC, Intel Xeon).", "HSE06 band edges of the host in our DFT code (5 atoms): 7 s on 16 vCPUs (AMD EPYC).", "HSE06 relaxation of the host's own cell in our DFT code (5 atoms): 13 s on 8 vCPUs (AMD EPYC).", "HSE06 band edges of the host in our DFT code (5 atoms): 16 s on 8 vCPUs (Intel Xeon).", "DD-RSH-CAM single point, with a search for lower states, in our DFT code, 2 runs (60 atoms): 341 to 3,506 s each on 8 vCPUs (AMD EPYC, Intel Xeon).", "DD-RSH-CAM relaxation, with a search for lower states, in our DFT code, 11 runs (60 atoms): 403 to 10,201 s each on 8 vCPUs (AMD EPYC, Intel Xeon).", "DD-RSH-CAM band edges of the host in our DFT code (5 atoms): 13 s on 16 vCPUs (AMD EPYC).", "DD-RSH-CAM relaxation of the host's own cell in our DFT code (5 atoms): 23 s on 8 vCPUs (AMD EPYC).", "DD-RSH-CAM band edges of the host in our DFT code (5 atoms): 83 s on 8 vCPUs (Intel Xeon).", "HSE06 single point of a reference in our DFT code, 2 runs (2 atoms): 37 to 45 s each on 8 vCPUs (AMD EPYC).", "r²SCAN single point, with a search for lower states, in our DFT code, 8 runs (60 atoms): 25 to 145 s each on 8 vCPUs (AMD EPYC, Intel Xeon).", "r²SCAN single point of a reference in our DFT code, 2 runs (2 atoms): 6 to 10 s each on 8 vCPUs (AMD EPYC).", "G₀W₀ of the host in our DFT code (5 atoms): 6 s on 16 vCPUs (AMD EPYC).", "G₀W₀ of a doped supercell in our DFT code, 2 runs (60 atoms): 44 to 117 s each on 16 vCPUs (AMD EPYC, Intel Xeon)."]}